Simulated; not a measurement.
{"formula": "CrV(PO4)2", "space_group": "P1", "property": "electric field gradients and quadrupole couplings", "method": {"name": "r²SCAN+U (U = 1 eV on Cr and 1 eV on V)", "program": "dft", "known_error": "In our tests on 74 crystals, none a known magnet or with a U, 83 quadrupole couplings lay typically 10% from the measured ones, but small ones can be far off, and in four salts with nearly degenerate d orbitals Fe's Mössbauer splittings were mostly 1.6 to 3 times too large."}, "notes": ["The gradients are for atoms at rest. Vzz is the tensor's principal value of largest size. A coupling is the size of eQVzz/h, for the isotope's tabulated quadrupole moment Q (Stone, IAEA, INDC(NDS)-0833, 2021). A site's number counts its element's sites in the structure's order.", "The gradients are those of the magnetic state, whose order, uneven filling of the orbitals or slight distortion can give a site a gradient or an asymmetry that the structure's symmetry forbids. Where it makes a site's atoms differ, the largest is given. An NQR line leaves out the hyperfine field of that order, which would split it.", "The remaining notes are on the crystal's structure and ground state.", "In our tests on oxides, the gap in r²SCAN with a U missed measured ones by 0.5 eV on average, and was about as often too wide as too narrow.", "r²SCAN+U can choose the wrong magnetic order, or give one to a crystal that really has none.", "With a U, an order of the d orbitals can distort a crystal far more than it really does."], "caution": "Some of these results are doubtful; see the notes after them.", "structure": {"cell": {"a": 8.261, "b": 8.307, "c": 8.317, "alpha": 61.66, "beta": 62.05, "gamma": 62.02}, "sites": [["Cr", "1a", 0, 0, 0], ["Cr", "1a", 0.1423, 0.1399, 0.1419], ["Cr", "1a", 0.6413, 0.6408, 0.6404], ["V", "1a", 0.2851, 0.281, 0.2805], ["V", "1a", 0.4967, 0.5007, 0.5007], ["V", "1a", 0.7847, 0.7805, 0.7814], ["P", "1a", 0.0941, 0.6867, 0.3888], ["P", "1a", 0.1868, 0.5987, 0.8916], ["P", "1a", 0.39, 0.095, 0.6877], ["P", "1a", 0.5976, 0.8894, 0.185], ["P", "1a", 0.6887, 0.3889, 0.0954], ["P", "1a", 0.8908, 0.1857, 0.5975], ["O", "1a", 0.0346, 0.6383, 0.8142], ["O", "1a", 0.0457, 0.2003, 0.3919], ["O", "1a", 0.079, 0.894, 0.235], ["O", "1a", 0.1365, 0.5339, 0.3149], ["O", "1a", 0.1459, 0.7531, 0.9635], ["O", "1a", 0.2002, 0.3921, 0.0465], ["O", "1a", 0.2362, 0.0775, 0.8938], ["O", "1a", 0.2478, 0.6469, 0.4648], ["O", "1a", 0.3165, 0.1372, 0.5326], ["O", "1a", 0.3906, 0.0429, 0.2011], ["O", "1a", 0.3932, 0.5801, 0.7397], ["O", "1a", 0.4625, 0.2498, 0.6494], ["O", "1a", 0.535, 0.3132, 0.135], ["O", "1a", 0.5447, 0.8898, 0.7024], ["O", "1a", 0.5786, 0.7359, 0.3932], ["O", "1a", 0.638, 0.8139, 0.0342], ["O", "1a", 0.6493, 0.459, 0.2498], ["O", "1a", 0.7031, 0.5442, 0.8894], ["O", "1a", 0.7371, 0.392, 0.5796], ["O", "1a", 0.7522, 0.962, 0.147], ["O", "1a", 0.8156, 0.0325, 0.637], ["O", "1a", 0.8884, 0.7029, 0.5421], ["O", "1a", 0.8957, 0.235, 0.0761], ["O", "1a", 0.9644, 0.1447, 0.7517]], "relaxed_in": "r²SCAN+U (U = 1 eV on Cr and 1 eV on V)", "starting_structure": "a calculated one from the Alexandria database"}, "values": {"sites": {"Cr1": {"Vzz_1e21_V_per_m2": 0.71, "asymmetry": 0.4, "isotope": "53Cr", "quadrupole_coupling_size_MHz": 2.56, "highest_NQR_line_MHz": 1.31}, "Cr2": {"Vzz_1e21_V_per_m2": -1.46, "asymmetry": 0.6, "isotope": "53Cr", "quadrupole_coupling_size_MHz": 5.31, "highest_NQR_line_MHz": 2.81}, "Cr3": {"Vzz_1e21_V_per_m2": -1.59, "asymmetry": 0.48, "isotope": "53Cr", "quadrupole_coupling_size_MHz": 5.75, "highest_NQR_line_MHz": 2.98}, "V1": {"Vzz_1e21_V_per_m2": 7.14, "asymmetry": 0.92, "Vzz_axis": "at 50° to its shortest bond (to O)", "isotope": "51V", "quadrupole_coupling_size_MHz": 8.98, "highest_NQR_line_MHz": 1.75}, "V2": {"Vzz_1e21_V_per_m2": -6.9, "asymmetry": 0.98, "isotope": "51V", "quadrupole_coupling_size_MHz": 8.68, "highest_NQR_line_MHz": 1.67}, "V3": {"Vzz_1e21_V_per_m2": 7.1, "asymmetry": 0.94, "Vzz_axis": "at 50° to its shortest bond (to O)", "isotope": "51V", "quadrupole_coupling_size_MHz": 8.92, "highest_NQR_line_MHz": 1.73}, "P1": {"Vzz_1e21_V_per_m2": 2.82, "asymmetry": 0.66}, "P2": {"Vzz_1e21_V_per_m2": 2.74, "asymmetry": 0.53}, "P3": {"Vzz_1e21_V_per_m2": 2.69, "asymmetry": 0.54}, "P4": {"Vzz_1e21_V_per_m2": 2.95, "asymmetry": 0.69}, "P5": {"Vzz_1e21_V_per_m2": 2.85, "asymmetry": 0.72}, "P6": {"Vzz_1e21_V_per_m2": 2.72, "asymmetry": 0.56}, "O1": {"Vzz_1e21_V_per_m2": 9.75, "asymmetry": 0.12, "isotope": "17O", "quadrupole_coupling_size_MHz": 6.04, "highest_NQR_line_MHz": 1.81}, "O2": {"Vzz_1e21_V_per_m2": 10.7, "asymmetry": 0.67, "isotope": "17O", "quadrupole_coupling_size_MHz": 6.65, "highest_NQR_line_MHz": 1.86}, "O3": {"Vzz_1e21_V_per_m2": 10.5, "asymmetry": 0.9, "isotope": "17O", "quadrupole_coupling_size_MHz": 6.49, "highest_NQR_line_MHz": 1.75}, "O4": {"Vzz_1e21_V_per_m2": 10.0, "asymmetry": 0.17, "isotope": "17O", "quadrupole_coupling_size_MHz": 6.22, "highest_NQR_line_MHz": 1.85}, "O5": {"Vzz_1e21_V_per_m2": 10.9, "asymmetry": 0.12, "isotope": "17O", "quadrupole_coupling_size_MHz": 6.74, "highest_NQR_line_MHz": 2.01}, "O6": {"Vzz_1e21_V_per_m2": 10.6, "asymmetry": 0.66, "isotope": "17O", "quadrupole_coupling_size_MHz": 6.59, "highest_NQR_line_MHz": 1.84}, "O7": {"Vzz_1e21_V_per_m2": 10.6, "asymmetry": 0.87, "isotope": "17O", "quadrupole_coupling_size_MHz": 6.53, "highest_NQR_line_MHz": 1.76}, "O8": {"Vzz_1e21_V_per_m2": 9.83, "asymmetry": 0.14, "isotope": "17O", "quadrupole_coupling_size_MHz": 6.08, "highest_NQR_line_MHz": 1.82}, "O9": {"Vzz_1e21_V_per_m2": 10.0, "asymmetry": 0.16, "isotope": "17O", "quadrupole_coupling_size_MHz": 6.21, "highest_NQR_line_MHz": 1.85}, "O10": {"Vzz_1e21_V_per_m2": 10.9, "asymmetry": 0.71, "isotope": "17O", "quadrupole_coupling_size_MHz": 6.74, "highest_NQR_line_MHz": 1.87}, "O11": {"Vzz_1e21_V_per_m2": 10.7, "asymmetry": 0.72, "isotope": "17O", "quadrupole_coupling_size_MHz": 6.63, "highest_NQR_line_MHz": 1.84}, "O12": {"Vzz_1e21_V_per_m2": 9.95, "asymmetry": 0.15, "isotope": "17O", "quadrupole_coupling_size_MHz": 6.16, "highest_NQR_line_MHz": 1.84}, "O13": {"Vzz_1e21_V_per_m2": 9.73, "asymmetry": 0.12, "isotope": "17O", "quadrupole_coupling_size_MHz": 6.02, "highest_NQR_line_MHz": 1.8}, "O14": {"Vzz_1e21_V_per_m2": 10.6, "asymmetry": 0.68, "isotope": "17O", "quadrupole_coupling_size_MHz": 6.57, "highest_NQR_line_MHz": 1.83}, "O15": {"Vzz_1e21_V_per_m2": 10.4, "asymmetry": 0.72, "isotope": "17O", "quadrupole_coupling_size_MHz": 6.45, "highest_NQR_line_MHz": 1.79}, "O16": {"Vzz_1e21_V_per_m2": 10.0, "asymmetry": 0.18, "isotope": "17O", "quadrupole_coupling_size_MHz": 6.21, "highest_NQR_line_MHz": 1.85}, "O17": {"Vzz_1e21_V_per_m2": 10.1, "asymmetry": 0.15, "isotope": "17O", "quadrupole_coupling_size_MHz": 6.24, "highest_NQR_line_MHz": 1.86}, "O18": {"Vzz_1e21_V_per_m2": 10.5, "asymmetry": 0.68, "isotope": "17O", "quadrupole_coupling_size_MHz": 6.49, "highest_NQR_line_MHz": 1.81}, "O19": {"Vzz_1e21_V_per_m2": 10.6, "asymmetry": 0.7, "isotope": "17O", "quadrupole_coupling_size_MHz": 6.57, "highest_NQR_line_MHz": 1.83}, "O20": {"Vzz_1e21_V_per_m2": 10.9, "asymmetry": 0.13, "isotope": "17O", "quadrupole_coupling_size_MHz": 6.72, "highest_NQR_line_MHz": 2.01}, "O21": {"Vzz_1e21_V_per_m2": 9.95, "asymmetry": 0.16, "isotope": "17O", "quadrupole_coupling_size_MHz": 6.16, "highest_NQR_line_MHz": 1.84}, "O22": {"Vzz_1e21_V_per_m2": 10.7, "asymmetry": 0.72, "isotope": "17O", "quadrupole_coupling_size_MHz": 6.64, "highest_NQR_line_MHz": 1.84}, "O23": {"Vzz_1e21_V_per_m2": 10.4, "asymmetry": 0.9, "isotope": "17O", "quadrupole_coupling_size_MHz": 6.43, "highest_NQR_line_MHz": 1.73}, "O24": {"Vzz_1e21_V_per_m2": 10.9, "asymmetry": 0.13, "isotope": "17O", "quadrupole_coupling_size_MHz": 6.73, "highest_NQR_line_MHz": 2.01}}}, "ground_state": {"method": "r²SCAN+U", "program": "dft", "energy_above_hull_meV_per_atom": 57, "magnetic_order": "ferrimagnetic", "kind_of_order_is_decided_in_this_method": false}, "notes_on_the_results": {"notes": ["By Löwdin's projections, V1's d orbitals hold 3.19 electrons, and dxy + dx²−y² − (dxz + dyz)/2 − dz² is +0.48, with z along the axis of Vzz; V2's d orbitals hold 3.18 electrons, and dxy + dx²−y² − (dxz + dyz)/2 − dz² is −0.54, with z along the axis of Vzz; V3's d orbitals hold 3.18 electrons, and dxy + dx²−y² − (dxz + dyz)/2 − dz² is +0.48, with z along the axis of Vzz. These counts move charge from anions to cations, so they compare only between sites with like neighbours, and to about 0.03 electron. A positive imbalance makes Vzz more positive, but uneven p orbitals, which aren't counted, often outweigh it.", "Where the asymmetry is near 1, Vzz's sign and axis say little.", "The remaining notes are on the crystal's structure and ground state.", "The crystal's structure is within 0.1 Å of space group R3.", "The crystal's relaxation began in space group R3 with 36 atoms in the primitive cell, and didn't keep that symmetry.", "The magnetic order is undecided, since the lowest states are too close to rank with confidence.", "The gap depends on the order: in r²SCAN+U and on the same k-points, another state, with opposed spins and no net moment, has a gap that is 0.05 eV wider.", "The electrons with a U may settle in several states, and this is the lowest that a search found in this cell."]}, "run_times": {"this_property": ["r²SCAN+U single point with electric field gradients (36 atoms, 144 k-points, spin-polarised): 3.4 min on 16 vCPUs (AMD EPYC).", "r²SCAN+U single point (36 atoms, 144 k-points, spin-polarised): 4.0 min on 16 vCPUs (AMD EPYC).", "Together these used 2.0 vCPU-hours."]}}